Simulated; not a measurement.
{"formula": "C10H21NO7Zn", "space_group": "P-1", "property": "refractive index and optical absorption", "method": {"name": "r²SCAN+rVV10 by independent particles, moved to HSE06's gap, without excitons, local fields, phonons or spin–orbit coupling", "program": "dft", "known_error": "In our tests on three crystals of molecules or rare-gas atoms the refractive index was 6 to 9% too high, partly because their relaxed cells are denser than the measured ones."}, "notes": ["The onsets rest on HSE06's gap, which is too narrow in such crystals, and leave out excitons, which lower a real edge and so take back much of that error, or reverse it. In our two tests, that gap lay 0.3 and 0.4 eV above the measured edge of absorption.", "Coordinates of k are in the reciprocal axes of the conventional cell.", "The remaining notes are on the crystal's structure and ground state.", "In a crystal of molecules, the gap in r²SCAN+rVV10 was typically 35 to 45% narrower than by G₀W₀ in our tests."], "structure": {"cell": {"a": 5.983, "b": 10.358, "c": 10.938, "alpha": 73.17, "beta": 77.8, "gamma": 84.89}, "sites": [["N", "2i", 0.0265, 0.168, 0.1636], ["H", "2i", 0.061, 0.4474, 0.6962], ["H", "2i", 0.1142, 0.5913, 0.4002], ["H", "2i", 0.0633, 0.9546, 0.1879], ["H", "2i", 0.0856, 0.6059, 0.0368], ["H", "2i", 0.1436, 0.9897, 0.6936], ["H", "2i", 0.1124, 0.6985, 0.2436], ["H", "2i", 0.1525, 0.1712, 0.8932], ["H", "2i", 0.1674, 0.9071, 0.4066], ["H", "2i", 0.1872, 0.8446, 0.9674], ["H", "2i", 0.2395, 0.3129, 0.0246], ["H", "2i", 0.2718, 0.0266, -0.0057], ["H", "2i", 0.3014, 0.5282, 0.8238], ["H", "2i", 0.2332, 0.2636, 0.5404], ["H", "2i", 0.3246, 0.8308, 0.8106], ["H", "2i", 0.3292, 0.1289, 0.4074], ["H", "2i", 0.3761, 0.0007, 0.2789], ["H", "2i", 0.3797, 0.617, 0.9627], ["H", "2i", 0.3821, 0.1758, 0.1161], ["H", "2i", 0.4206, 0.2461, 0.6506], ["H", "2i", 0.3836, 0.405, 0.5416], ["H", "2i", 0.4888, 0.7387, 0.1594], ["Zn", "2i", 0.0047, 0.2847, 0.2937], ["C", "2i", 0.0274, 0.027, 0.2458], ["C", "2i", 0.1021, 0.593, 0.3012], ["C", "2i", 0.1826, 0.7958, 0.8916], ["C", "2i", 0.2009, 0.0041, 0.3336], ["C", "2i", 0.206, 0.6438, 0.9452], ["C", "2i", 0.2393, 0.2033, 0.0652], ["C", "2i", 0.2812, 0.136, 0.9549], ["C", "2i", 0.3026, 0.5124, 0.2502], ["C", "2i", 0.4071, 0.7392, 0.5427], ["C", "2i", 0.3934, 0.2969, 0.5519], ["O", "2i", 0.1607, 0.5809, 0.8532], ["O", "2i", 0.1741, 0.1098, 0.3959], ["O", "2i", 0.2246, 0.6732, 0.5655], ["O", "2i", 0.2811, 0.3918, 0.2507], ["O", "2i", 0.4191, 0.8323, 0.5924], ["O", "2i", 0.5045, 0.1627, 0.8793], ["O", "2i", 0.4941, 0.568, 0.2101]], "relaxed_in": "r²SCAN+rVV10", "starting_structure": "a measured one from the Crystallography Open Database"}, "values": {"refractive_index_at_long_wavelengths": 1.59, "electronic_permittivity": 2.52, "refractive_index_at_589_nm": 1.6, "refractive_index_at_589_nm_by_polarisation": {"at 37° from c": 1.55, "at 51° from a": 1.6, "at 35° from b": 1.65}, "birefringence_at_long_wavelengths": 0.093, "birefringence_at_589_nm": 0.098, "abbe_number": 68, "onset_of_direct_absorption_at_1_per_μm_eV": 6.68, "onset_above_band_gap_eV": 0.11, "onset_of_direct_absorption_at_10_per_μm_eV": 7.59, "direct_absorption_at_589_nm_per_μm": 0, "efficiency_of_an_ideal_solar_cell_0.5_μm_thick_by_direct_absorption_percent": 0.0}, "ground_state": {"method": "r²SCAN+rVV10", "program": "dft", "energy_above_hull_meV_per_atom": 129, "magnetic_order": "none"}, "notes_on_the_results": {"notes": ["Every transition is moved up by 1.30 eV, which makes the least direct gap 6.66 eV, as in HSE06. The band gap in HSE06 is 6.58 eV, and without phonons nothing is absorbed between the two.", "The transition across r²SCAN+rVV10's least direct gap, at a point near k = (−0.3, 0.26, 0.15), is weak: its Kane energy 2|p|²/m is 0.06 eV, as a mean over polarisations. The first transition at that point whose mean Kane energy is 1 eV or more lies 1.45 eV higher.", "Some polarisation reaches 1 per μm at 6.66 eV, and at 7.05 eV all of them do, a spread of 0.39 eV. The first polarisation lies at 31° from b and the last at 28° from a, 88° apart. In between, the strongest absorption falls back to 1.3 per μm, at 6.95 eV.", "Up to 14 eV, the mean ε₂, smoothed by 0.1 eV, has peaks of 1.8 at 8.2 eV and 2.2 at 10.1 eV.", "The remaining notes are on the crystal's structure and ground state.", "Its volume ends 7% smaller than in the measured structure from which it began. The calculation leaves out thermal and zero-point expansion."]}, "run_times": {"this_property": ["HSE06 single point with band energies (80 atoms, 12 k-points, bands at 5 k-points): 44 s on 32 vCPUs (Intel Xeon).", "r²SCAN+rVV10 single point with independent-particle optics (80 atoms, 36 k-points, 18-point k-mesh for the optics, 290 bands, k·p interpolation between the k-points): 64 s on 16 vCPUs (Intel Xeon).", "r²SCAN+rVV10 single point with independent-particle optics (80 atoms, 36 k-points, 1 k-point for the optics, 120 empty bands): 46 s on 16 vCPUs (Intel Xeon).", "Together these used 53 vCPU-minutes."]}}